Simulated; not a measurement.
{"material": "amorphous SiO₂/largely crystalline HfO₂ with an oxide layer of 50% La and 50% Th", "family": "dipole layers between amorphous silica and largely crystalline hafnia", "design": {"dopant": "Th", "codopant": "La", "share": 50}, "added_cations_1e14_per_cm2": {"La": 3.63, "Th": 3.63}, "method": "Learned potentials made this structure. NEP89 quenched the two films, and PET-MAD relaxed them, and then, with every mass set to 25 u, melted the middle of the stack at 5000 K, held it at 3200 K for 4.5 ps, cooled it to 1400 K in 9 ps and then to 100 K, and relaxed it. r²SCAN at 500 eV (PAW, Γ point, dipole correction) then relaxed it for up to 12 steps, towards 0.12 eV/Å. Atoms tagged 0 stayed where the potentials put them, and those tagged 2 moved as one body. The undoped stacks' and crystalline oxides' values were calculated beforehand in the DFT code, with the same PAW files. A threshold shift is the vacuum step of a blank, which is the same stack with a layer of HfO₂, less this stack's.", "check_against_measurements": "This method missed its check: for six elements, differences between mean shifts were 0.32 V off, where 0.25 was allowed and predicting no change gives 0.44. That supports a large change's direction, and not its size. The other quantities are unchecked. No measured shift was compared for Th.", "limits": "There is no silicon channel, gate metal or fixed charge, and the layer was put at the interface by hand. The potentials have no explicit long-range electrostatics. PET-MAD's energies favour large dipoles more than r²SCAN's do, so it probably exaggerates differences between layers. The slab's free faces can set its gap. The melt's height is fixed by an assumed volume for each oxide, which the added thickness mostly repeats.", "note": "This is one small glass. Its step scatters from glass to glass by 0.6 to 1.2 V, depending on the layer, so only the mean of many is a prediction. A state's shares are as the DFT code divides it among the atoms, and another division would give other shares.", "zero_of_the_shifts": "The blank only adds HfO₂ to HfO₂, which should shift nothing, yet its vacuum step lies 0.26 ± 0.05 V from that of the stack with no layer, for an unknown cause. So the zero of these shifts is unsure by about that much, and those from the blank were mostly more negative than the measured ones.", "threshold_shift_of_all_cells_V": {"mean": -0.472, "standard_error": 0.069, "cells": 128, "mean_from_the_stack_with_no_layer": -0.207}, "r2SCAN": {"vacuum_step_hafnia_less_silica_eV": -0.734, "slab_gap_eV": 4.482, "highest_filled_state_shares": {"O": 0.95, "Si": 0.0, "Hf": 0.04, "Th": 0.01, "La": 0.0}, "lowest_empty_state_shares": {"O": 0.49, "Si": 0.13, "Hf": 0.04, "Th": 0.06, "La": 0.28}, "threshold_shift_V": -0.232, "largest_force_left_eV_per_angstrom": 0.303, "dopants": {"La": {"effective_coordination_number": 4.54, "oxygen_bond_angstrom": 2.397, "share_of_its_oxygens_on_Si": 0.74, "share_of_its_oxygens_on_Hf": 0.26}, "Th": {"effective_coordination_number": 5.87, "oxygen_bond_angstrom": 2.356, "share_of_its_oxygens_on_Si": 0.62, "share_of_its_oxygens_on_Hf": 0.42}}, "Si_O_Si_bridges": 37, "oxygens_on_one_Si": 22, "O_O_bonds": 0}, "HSE06_on_that_structure": {"vacuum_step_hafnia_less_silica_eV": -0.792, "slab_gap_eV": 5.498}, "structure_from_the_learned_potentials": {"cell_angstrom": [10.5, 10.5, 30.0], "elements": "O Si Si Si O O O Si O O O O O O O Si O O Si Si O O Si O O Si O O Si O Si O Si O Si O O O Si O O O O O Si Si O O O Si O O O O Si O O Si O O O O O Si O Si O Si Si Si O O O O Hf O O O Hf Hf O Hf O Hf Hf O O Hf O O O O Hf O O O O Hf Hf O O O Hf O O Hf O O O O Hf O Hf Hf O O Hf Hf Hf O O O O O O O O O Hf O O Hf Hf Hf Hf O O O O Hf O O O O Th O O O O O O O O Th La O O La La O Th Th O O La O", "tags": "0001010110010101001110110111000101111000000100001001010101111010110001011212121111122222121211121222222211212221121212112122121111212212112221111111111111111111111111", "positions_angstrom": [[7.743, 0.365, 5.762], [9.655, 6.299, 8.381], [7.18, 1.645, 6.637], [8.542, 6.135, 11.237], [1.966, 5.513, 5.964], [2.658, 3.881, 9.882], [10.245, 7.582, 7.596], [1.931, 9.228, 10.539], [1.809, 7.731, 11.116], [6.762, 8.245, 5.568], [7.498, 1.3, 8.215], [9.278, 7.002, 12.437], [8.402, 5.485, 7.73], [6.586, 1.156, 12.218], [0.429, 5.288, 8.302], [8.531, 8.065, 13.464], [3.124, 0.401, 6.988], [3.268, 7.054, 7.726], [10.472, 8.374, 15.571], [2.09, 3.375, 11.316], [5.724, 4.06, 11.361], [9.973, 4.476, 6.011], [5.455, 5.671, 11.277], [4.142, 0.315, 13.912], [5.882, 6.712, 7.555], [7.053, 3.198, 15.806], [6.925, 6.429, 11.382], [7.123, 10.051, 10.298], [1.796, 0.036, 7.858], [5.55, 1.588, 6.438], [4.544, 6.226, 8.313], [5.372, 9.232, 12.204], [3.195, 3.532, 8.405], [9.166, 6.733, 9.845], [2.64, 4.154, 15.677], [0.567, 10.089, 10.758], [6.142, 5.974, 18.95], [1.057, 1.199, 8.753], [6.973, 10.341, 8.764], [4.412, 6.795, 5.428], [4.245, 4.676, 7.931], [9.366, 8.758, 5.576], [4.045, 2.17, 8.514], [3.289, 2.762, 12.197], [7.913, 9.271, 6.157], [8.308, 4.665, 6.333], [7.144, 5.593, 5.529], [2.264, 9.379, 8.904], [9.261, 1.416, 10.199], [2.872, 6.86, 6.149], [5.365, 10.351, 8.406], [4.764, 6.27, 9.909], [7.734, 9.245, 7.805], [0.988, 2.224, 11.163], [6.051, 6.814, 5.943], [9.56, 8.951, 14.354], [7.751, 3.126, 6.307], [6.718, 10.06, 11.871], [0.881, 9.657, 15.994], [3.024, 9.947, 11.549], [6.767, 4.264, 17.002], [1.903, 3.441, 7.393], [8.775, 4.554, 11.266], [0.908, 4.65, 6.87], [1.495, 4.652, 12.108], [3.928, 9.609, 12.857], [0.64, 10.018, 6.887], [0.274, 8.526, 6.396], [4.538, 0.976, 7.556], [0.31, 1.106, 10.216], [1.712, 7.989, 5.758], [7.861, 9.252, 12.611], [5.414, 7.916, 16.479], [2.241, 5.854, 22.75], [9.955, 2.379, 20.354], [10.214, 2.359, 22.544], [7.583, 7.192, 14.43], [2.242, 9.355, 22.753], [4.685, 2.369, 20.547], [4.81, 5.998, 20.482], [5.78, 2.254, 18.749], [9.878, 5.925, 20.242], [0.671, 7.019, 14.925], [3.708, 9.353, 24.151], [6.372, 0.61, 23.049], [7.487, 2.362, 22.752], [4.959, 5.86, 22.567], [6.372, 7.608, 23.049], [3.221, 2.389, 19.057], [5.002, 0.607, 24.523], [3.172, 5.43, 14.847], [7.818, 4.11, 24.568], [10.047, 9.357, 20.471], [8.666, 5.651, 18.466], [0.869, 3.998, 20.768], [7.484, 9.36, 22.754], [4.492, 6.097, 12.527], [3.707, 2.353, 24.151], [8.964, 2.359, 24.132], [10.256, 7.609, 24.498], [7.816, 0.612, 24.566], [10.213, 5.858, 22.544], [3.706, 5.854, 24.149], [4.959, 9.359, 22.568], [0.777, 7.548, 20.829], [4.289, 2.311, 17.143], [2.559, 7.603, 24.567], [0.878, 0.669, 20.898], [2.56, 4.104, 24.567], [5.003, 7.605, 24.524], [1.128, 0.604, 23.032], [3.316, 5.933, 19.072], [2.156, 7.622, 19.159], [1.127, 4.104, 23.029], [3.128, 0.737, 17.156], [2.559, 0.603, 24.572], [7.28, 4.215, 19.048], [8.964, 5.858, 24.131], [2.28, 4.247, 19.262], [3.634, 4.157, 20.757], [10.258, 4.105, 24.5], [8.841, 4.18, 20.515], [10.255, 0.608, 24.499], [5.003, 4.107, 24.525], [6.066, 7.661, 20.959], [4.96, 2.36, 22.568], [6.13, 0.694, 20.912], [3.385, 9.299, 18.817], [4.8, 9.297, 20.474], [9.463, 7.74, 16.733], [2.242, 2.352, 22.753], [2.195, 0.535, 19.236], [1.127, 7.605, 23.029], [8.963, 9.358, 24.131], [7.277, 0.729, 19.159], [7.486, 5.859, 22.752], [6.126, 9.505, 18.913], [6.138, 4.038, 20.8], [7.817, 7.608, 24.566], [6.372, 4.109, 23.05], [10.212, 9.358, 22.544], [8.36, 10.212, 17.772], [3.608, 0.55, 20.684], [5.973, 1.944, 15.977], [2.053, 6.528, 12.968], [3.164, 4.073, 17.257], [2.265, 7.551, 17.156], [8.855, 7.805, 19.929], [8.616, 2.779, 15.806], [6.493, 3.936, 14.442], [0.768, 5.744, 18.763], [3.376, 8.384, 13.828], [1.055, 3.939, 15.726], [3.37, 9.068, 16.247], [10.029, 5.436, 16.497], [0.824, 9.45, 18.948], [3.557, 7.689, 20.72], [5.572, 6.261, 14.722], [9.906, 1.108, 16.817], [8.841, 0.521, 20.458], [4.983, 2.412, 13.388], [7.369, 7.805, 18.022], [0.639, 2.028, 18.681], [3.55, 2.852, 15.227], [7.636, 2.816, 10.552], [8.454, 2.413, 18.753]]}, "structure_after_r2SCAN": {"cell_angstrom": [10.5, 10.5, 30.0], "elements": "O Si Si Si O O O Si O O O O O O O Si O O Si Si O O Si O O Si O O Si O Si O Si O Si O O O Si O O O O O Si Si O O O Si O O O O Si O O Si O O O O O Si O Si O Si Si Si O O O O Hf O O O Hf Hf O Hf O Hf Hf O O Hf O O O O Hf O O O O Hf Hf O O O Hf O O Hf O O O O Hf O Hf Hf O O Hf Hf Hf O O O O O O O O O Hf O O Hf Hf Hf Hf O O O O Hf O O O O Th O O O O O O O O Th La O O La La O Th Th O O La O", "tags": "0001010110010101001110110111000101111000000100001001010101111010110001011212121111122222121211121222222211212221121212112122121111212212112221111111111111111111111111", "positions_angstrom": [[7.743, 0.365, 5.762], [9.655, 6.299, 8.381], [7.18, 1.645, 6.637], [8.639, 6.293, 11.258], [1.966, 5.513, 5.964], [2.635, 3.94, 9.85], [10.245, 7.582, 7.596], [1.942, 9.301, 10.522], [1.883, 7.794, 11.032], [6.762, 8.245, 5.568], [7.498, 1.3, 8.215], [9.398, 7.26, 12.342], [8.402, 5.485, 7.73], [6.748, 1.294, 12.112], [0.429, 5.288, 8.302], [8.777, 8.275, 13.478], [3.124, 0.401, 6.988], [3.268, 7.054, 7.726], [10.83, 8.775, 15.354], [2.172, 3.395, 11.313], [5.844, 4.16, 11.221], [9.973, 4.476, 6.011], [5.579, 5.766, 11.221], [4.292, 0.523, 13.787], [5.882, 6.712, 7.555], [7.335, 3.602, 15.443], [7.019, 6.552, 11.418], [7.278, 10.02, 10.275], [1.796, 0.036, 7.858], [5.55, 1.588, 6.438], [4.544, 6.226, 8.313], [5.394, 9.451, 11.973], [3.195, 3.532, 8.405], [9.169, 6.809, 9.808], [2.811, 4.609, 15.496], [0.568, 10.135, 10.776], [6.5, 6.485, 18.583], [1.057, 1.199, 8.753], [6.973, 10.341, 8.764], [4.412, 6.795, 5.428], [4.245, 4.676, 7.931], [9.366, 8.758, 5.576], [4.045, 2.17, 8.514], [3.444, 2.658, 11.971], [7.913, 9.271, 6.157], [8.308, 4.665, 6.333], [7.144, 5.593, 5.529], [2.264, 9.379, 8.904], [9.299, 1.456, 10.157], [2.872, 6.86, 6.149], [5.365, 10.351, 8.406], [4.834, 6.343, 9.887], [7.734, 9.245, 7.805], [0.996, 2.3, 11.167], [6.051, 6.814, 5.943], [9.832, 9.304, 14.151], [7.751, 3.126, 6.307], [6.817, 10.188, 11.82], [1.254, 10.078, 15.635], [3.005, 10.11, 11.48], [7.248, 4.796, 16.562], [1.903, 3.441, 7.393], [8.945, 4.733, 11.367], [0.908, 4.65, 6.87], [1.748, 4.651, 12.227], [4.008, 9.832, 12.714], [0.64, 10.018, 6.887], [0.274, 8.526, 6.396], [4.538, 0.976, 7.556], [0.348, 1.151, 10.229], [1.712, 7.989, 5.758], [7.748, 9.319, 12.792], [5.791, 8.373, 16.13], [2.586, 6.398, 22.413], [10.297, 2.91, 20.01], [10.559, 2.903, 22.206], [8.136, 7.261, 14.603], [2.587, 9.899, 22.416], [5.038, 2.908, 20.223], [5.179, 6.53, 20.136], [6.104, 2.824, 18.399], [10.201, 6.499, 19.911], [0.884, 7.368, 14.684], [4.053, 9.897, 23.813], [6.717, 1.154, 22.711], [7.832, 2.905, 22.414], [5.304, 6.403, 22.229], [6.717, 8.152, 22.712], [3.536, 2.91, 18.801], [5.348, 1.151, 24.186], [3.428, 5.908, 14.786], [8.163, 4.654, 24.23], [10.382, 9.888, 20.13], [9.03, 6.16, 18.105], [1.219, 4.464, 20.472], [7.83, 9.904, 22.416], [4.646, 6.163, 12.481], [4.052, 2.897, 23.813], [9.309, 2.902, 23.794], [10.602, 8.153, 24.161], [8.161, 1.155, 24.229], [10.558, 6.402, 22.206], [4.051, 6.397, 23.811], [5.304, 9.903, 22.23], [1.107, 8.129, 20.531], [4.532, 2.804, 16.894], [2.904, 8.147, 24.23], [1.216, 1.194, 20.58], [2.905, 4.648, 24.229], [5.348, 8.149, 24.186], [1.473, 1.148, 22.694], [3.71, 6.464, 18.728], [2.484, 8.116, 18.849], [1.472, 4.647, 22.691], [3.386, 1.253, 16.875], [2.904, 1.147, 24.234], [7.647, 4.751, 18.714], [9.309, 6.401, 23.794], [2.619, 4.811, 19.002], [3.998, 4.71, 20.459], [10.603, 4.649, 24.162], [9.188, 4.727, 20.171], [10.6, 1.152, 24.162], [5.348, 4.651, 24.187], [6.421, 8.201, 20.612], [5.305, 2.904, 22.23], [6.496, 1.257, 20.563], [3.726, 9.818, 18.505], [5.137, 9.823, 20.132], [9.872, 8.221, 16.561], [2.587, 2.896, 22.415], [2.531, 1.046, 18.951], [1.472, 8.148, 22.691], [9.308, 9.902, 23.794], [7.62, 1.275, 18.799], [7.831, 6.403, 22.414], [6.459, 10.056, 18.557], [6.504, 4.573, 20.468], [8.162, 8.152, 24.228], [6.717, 4.653, 22.712], [10.558, 9.902, 22.206], [8.698, 10.736, 17.423], [3.969, 1.068, 20.38], [6.203, 2.412, 15.708], [2.262, 6.678, 12.886], [3.396, 4.536, 17.027], [2.604, 8.06, 16.861], [9.19, 8.344, 19.588], [8.871, 3.114, 15.379], [6.707, 4.291, 14.084], [1.165, 6.319, 18.586], [3.56, 8.588, 13.687], [1.225, 4.431, 15.508], [3.721, 9.573, 15.984], [9.908, 5.819, 15.917], [1.16, 9.982, 18.614], [3.903, 8.211, 20.404], [5.826, 6.612, 14.586], [10.312, 1.564, 16.452], [9.179, 1.052, 20.094], [5.143, 2.671, 13.206], [7.717, 8.362, 17.657], [0.959, 2.493, 18.352], [3.726, 3.326, 14.974], [7.857, 3.001, 10.543], [8.787, 2.958, 18.41]]}, "run_times": ["melt and quench of 2 cells with the learned potential PET-MAD, 64 runs (166 atoms): 2,621 to 6,286 s each on 4 vCPUs (AMD EPYC, Intel Xeon).", "r²SCAN relaxation, 128 runs (166 atoms): 142 to 2,035 s each on 16 vCPUs (AMD EPYC, Intel Xeon).", "HSE06 single point, 4 runs (166 atoms): 445 to 639 s each on 16 vCPUs (AMD EPYC)."]}